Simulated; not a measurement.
{"material": "amorphous SiO₂/largely crystalline HfO₂ with an oxide layer of 50% Ce and 50% Ga", "family": "dipole layers between amorphous silica and largely crystalline hafnia", "design": {"dopant": "Ce", "codopant": "Ga", "share": 50}, "added_cations_1e14_per_cm2": {"Ce": 3.63, "Ga": 3.63}, "method": "Learned potentials made this structure. NEP89 quenched the two films, and PET-MAD relaxed them, and then, with every mass set to 25 u, melted the middle of the stack at 5000 K, held it at 3200 K for 4.5 ps, cooled it to 1400 K in 9 ps and then to 100 K, and relaxed it. r²SCAN at 500 eV (PAW, Γ point, dipole correction) then relaxed it for up to 12 steps, towards 0.12 eV/Å. Atoms tagged 0 stayed where the potentials put them, and those tagged 2 moved as one body. The undoped stacks' and crystalline oxides' values were calculated beforehand in the DFT code, with the same PAW files. A threshold shift is the vacuum step of a blank, which is the same stack with a layer of HfO₂, less this stack's.", "check_against_measurements": "This method missed its check: for six elements, differences between mean shifts were 0.32 V off, where 0.25 was allowed and predicting no change gives 0.44. That supports a large change's direction, and not its size. The other quantities are unchecked. No measured shift was compared for Ce. No measured shift was compared for Ga.", "limits": "There is no silicon channel, gate metal or fixed charge, and the layer was put at the interface by hand. The potentials have no explicit long-range electrostatics. PET-MAD's energies favour large dipoles more than r²SCAN's do, so it probably exaggerates differences between layers. The slab's free faces can set its gap. The melt's height is fixed by an assumed volume for each oxide, which the added thickness mostly repeats.", "note": "This is one small glass. Its step scatters from glass to glass by 0.6 to 1.2 V, depending on the layer, so only the mean of many is a prediction. A state's shares are as the DFT code divides it among the atoms, and another division would give other shares.", "zero_of_the_shifts": "The blank only adds HfO₂ to HfO₂, which should shift nothing, yet its vacuum step lies 0.26 ± 0.05 V from that of the stack with no layer, for an unknown cause. So the zero of these shifts is unsure by about that much, and those from the blank were mostly more negative than the measured ones. This layer's mean shift is negative from the blank and positive from the stack with no layer, so the calculation doesn't show which way it moves a threshold.", "threshold_shift_of_all_cells_V": {"mean": -0.253, "standard_error": 0.059, "cells": 126, "mean_from_the_stack_with_no_layer": 0.024}, "r2SCAN": {"vacuum_step_hafnia_less_silica_eV": -1.073, "slab_gap_eV": 1.41, "highest_filled_state_shares": {"O": 0.88, "Si": 0.01, "Hf": 0.01, "Ga": 0.01, "Ce": 0.09}, "lowest_empty_state_shares": {"O": 0.03, "Si": 0.0, "Hf": 0.0, "Ga": 0.0, "Ce": 0.97}, "threshold_shift_V": -0.567, "largest_force_left_eV_per_angstrom": 0.106, "dopants": {"Ce": {"effective_coordination_number": 3.78, "oxygen_bond_angstrom": 2.163, "share_of_its_oxygens_on_Si": 0.5, "share_of_its_oxygens_on_Hf": 0.39}, "Ga": {"effective_coordination_number": 3.94, "oxygen_bond_angstrom": 1.846, "share_of_its_oxygens_on_Si": 0.33, "share_of_its_oxygens_on_Hf": 0.47}}, "Si_O_Si_bridges": 41, "oxygens_on_one_Si": 14, "O_O_bonds": 0}, "HSE06_on_that_structure": {"vacuum_step_hafnia_less_silica_eV": -1.159, "slab_gap_eV": 2.873}, "structure_from_the_learned_potentials": {"cell_angstrom": [10.5, 10.5, 29.0], "elements": "O O Si O Si O Si O O O O Si O Si O O Si O O O O O O Si O O O O Si O O O Si Si Si O O Si O O Si O Si O O Si Si O O Si O Si Si O Si Si O O O O O O O O O O O Si O O Si Si O O Hf Hf O O O Hf Hf O O O O Hf Hf O Hf O Hf Hf O O O O O O O Hf Hf O O O O O O O O O Hf Hf O O O Hf Hf O O Hf O Hf O O O O Hf O Hf Hf O Hf Hf O O O O O Hf O Hf O O O O Ga O O O Ga O O Ce O O O O Ga O Ce Ce Ga O Ce O O", "tags": "0000110011101101010100000011000010000101101100111010111101000110010010101112212211121221222121112122111121111221121212222122211122211222121212211111111111111111111111", "positions_angstrom": [[2.664, 7.051, 7.575], [5.564, 3.476, 8.047], [6.219, 0.589, 7.077], [2.446, 10.055, 8.987], [5.675, 3.025, 11.558], [7.971, 6.281, 12.852], [6.163, 3.412, 6.546], [1.375, 8.033, 5.542], [9.096, 4.483, 11.104], [7.502, 6.56, 10.389], [10.429, 7.0, 12.102], [8.824, 4.387, 7.364], [6.561, 4.39, 11.717], [4.844, 3.244, 14.686], [7.292, 1.156, 8.189], [3.84, 9.371, 11.684], [5.41, 6.345, 6.053], [4.357, 7.377, 9.8], [6.736, 7.254, 5.743], [0.144, 9.077, 10.383], [0.376, 8.959, 7.794], [8.032, 5.595, 8.044], [9.531, 3.603, 8.604], [0.558, 3.048, 8.626], [3.46, 4.846, 8.625], [6.916, 9.828, 6.342], [5.978, 8.13, 12.013], [6.429, 1.782, 10.801], [0.179, 8.973, 6.196], [4.008, 6.889, 5.359], [3.392, 2.081, 8.647], [5.607, 4.732, 5.729], [10.319, 3.437, 11.481], [7.649, 8.38, 6.534], [3.836, 6.4, 8.502], [9.908, 4.815, 6.224], [5.872, 1.86, 6.08], [0.335, 7.422, 10.621], [5.21, 6.528, 7.651], [1.756, 7.512, 9.815], [10.007, 1.07, 13.293], [7.77, 8.082, 8.145], [7.82, 5.372, 11.511], [9.838, 6.806, 9.471], [9.162, 8.438, 5.897], [3.307, 0.58, 8.024], [8.3, 6.82, 9.001], [8.939, 0.961, 14.634], [0.807, 4.234, 12.43], [0.934, 4.253, 6.118], [3.595, 2.296, 15.108], [4.21, 3.451, 8.91], [6.902, 0.536, 9.82], [7.514, 9.162, 13.993], [1.258, 8.989, 9.155], [8.565, 9.822, 15.086], [0.987, 2.714, 5.497], [4.493, 3.431, 10.52], [1.383, 4.032, 7.648], [1.86, 5.415, 5.485], [4.829, 0.07, 7.773], [0.772, 2.961, 10.216], [8.176, 10.345, 10.505], [2.594, 0.757, 6.569], [7.766, 3.491, 6.565], [7.859, 9.875, 16.524], [0.278, 0.039, 5.689], [2.464, 6.873, 5.955], [5.235, 10.373, 15.655], [0.528, 1.597, 7.878], [4.951, 8.608, 10.777], [1.073, 1.298, 6.348], [0.113, 5.288, 18.145], [1.822, 7.782, 16.457], [8.946, 5.163, 19.371], [2.511, 8.728, 23.221], [1.04, 8.731, 21.827], [7.604, 10.299, 19.281], [9.011, 8.739, 21.62], [2.512, 1.726, 23.22], [8.851, 8.694, 19.512], [4.994, 1.785, 17.942], [8.132, 4.483, 17.486], [1.365, 10.48, 23.641], [10.038, 1.777, 18.006], [2.512, 5.224, 23.218], [10.428, 3.478, 22.105], [10.12, 0.002, 19.98], [7.765, 5.23, 23.205], [3.81, 6.977, 23.59], [5.174, 6.979, 22.115], [3.789, 1.891, 19.531], [3.808, 10.478, 23.596], [10.177, 3.47, 19.948], [2.455, 9.514, 14.154], [7.502, 1.812, 17.626], [9.011, 1.729, 21.623], [5.403, 8.664, 18.036], [1.043, 5.227, 21.822], [5.172, 10.478, 22.117], [3.823, 5.348, 19.375], [1.342, 0.279, 16.3], [4.643, 0.023, 19.979], [2.581, 3.73, 19.471], [3.757, 8.732, 21.635], [10.219, 8.69, 18.044], [10.16, 6.98, 19.993], [5.025, 3.531, 19.903], [2.23, 9.219, 18.742], [6.287, 8.73, 21.821], [5.176, 3.478, 22.114], [0.979, 3.36, 18.324], [0.918, 3.173, 16.307], [6.289, 1.727, 21.828], [2.558, 6.94, 19.708], [10.43, 6.979, 22.103], [3.949, 8.646, 19.546], [9.062, 6.982, 23.573], [6.619, 10.477, 23.639], [7.764, 8.73, 23.206], [9.015, 5.231, 21.62], [1.166, 7.096, 18.294], [1.364, 3.479, 23.641], [9.06, 10.482, 23.583], [3.761, 1.726, 21.634], [2.737, 5.638, 17.518], [0.789, 10.496, 18.208], [4.337, 7.54, 14.723], [7.766, 1.728, 23.21], [10.426, 10.482, 22.108], [3.809, 3.474, 23.59], [6.198, 0.054, 17.378], [8.623, 1.633, 19.441], [6.289, 5.23, 21.82], [6.62, 3.482, 23.636], [1.367, 6.976, 23.636], [5.05, 6.96, 20.03], [9.06, 3.48, 23.576], [2.987, 6.227, 15.558], [3.761, 5.225, 21.634], [6.301, 3.452, 18.036], [1.043, 1.73, 21.826], [6.621, 6.981, 23.634], [7.793, 6.981, 18.983], [6.808, 6.855, 16.092], [6.303, 6.994, 17.869], [7.628, 3.452, 19.666], [6.156, 3.252, 15.696], [2.038, 1.497, 18.696], [1.835, 1.871, 15.349], [4.401, 4.853, 14.671], [5.792, 9.791, 9.941], [6.218, 6.577, 14.24], [9.55, 2.181, 12.192], [1.488, 6.062, 14.454], [5.232, 2.707, 13.111], [9.899, 8.923, 15.115], [0.113, 5.552, 13.44], [5.408, 5.34, 18.005], [4.388, 9.728, 13.803], [8.903, 3.208, 15.905], [1.168, 9.139, 15.369], [0.941, 1.495, 13.823], [8.334, 8.808, 11.962], [9.363, 4.595, 14.55], [9.8, 10.091, 12.702]]}, "structure_after_r2SCAN": {"cell_angstrom": [10.5, 10.5, 29.0], "elements": "O O Si O Si O Si O O O O Si O Si O O Si O O O O O O Si O O O O Si O O O Si Si Si O O Si O O Si O Si O O Si Si O O Si O Si Si O Si Si O O O O O O O O O O O Si O O Si Si O O Hf Hf O O O Hf Hf O O O O Hf Hf O Hf O Hf Hf O O O O O O O Hf Hf O O O O O O O O O Hf Hf O O O Hf Hf O O Hf O Hf O O O O Hf O Hf Hf O Hf Hf O O O O O Hf O Hf O O O O Ga O O O Ga O O Ce O O O O Ga O Ce Ce Ga O Ce O O", "tags": "0000110011101101010100000011000010000101101100111010111101000110010010101112212211121221222121112122111121111221121212222122211122211222121212211111111111111111111111", "positions_angstrom": [[2.664, 7.051, 7.575], [5.564, 3.476, 8.047], [6.219, 0.589, 7.077], [2.446, 10.055, 8.987], [5.735, 3.072, 11.442], [7.959, 6.274, 12.812], [6.163, 3.412, 6.546], [1.375, 8.033, 5.542], [9.248, 4.654, 11.033], [7.602, 6.672, 10.381], [10.363, 7.11, 12.005], [8.824, 4.387, 7.364], [6.702, 4.374, 11.455], [4.893, 3.489, 14.485], [7.292, 1.156, 8.189], [3.997, 9.585, 11.448], [5.41, 6.345, 6.053], [4.388, 7.374, 9.789], [6.736, 7.254, 5.743], [0.067, 9.053, 10.284], [0.376, 8.959, 7.794], [8.032, 5.595, 8.044], [9.531, 3.603, 8.604], [0.558, 3.048, 8.626], [3.46, 4.846, 8.625], [6.916, 9.828, 6.342], [5.908, 8.09, 12.065], [6.354, 1.738, 10.735], [0.179, 8.973, 6.196], [4.008, 6.889, 5.359], [3.392, 2.081, 8.647], [5.607, 4.732, 5.729], [10.453, 3.606, 11.43], [7.649, 8.38, 6.534], [3.836, 6.4, 8.502], [9.908, 4.815, 6.224], [5.872, 1.86, 6.08], [0.328, 7.408, 10.52], [5.21, 6.528, 7.651], [1.789, 7.559, 9.831], [10.224, 1.248, 13.116], [7.77, 8.082, 8.145], [7.906, 5.431, 11.443], [9.916, 6.756, 9.335], [9.162, 8.438, 5.897], [3.307, 0.58, 8.024], [8.349, 6.829, 8.961], [9.236, 1.138, 14.493], [0.979, 4.438, 12.309], [0.934, 4.253, 6.118], [3.698, 2.561, 15.017], [4.21, 3.451, 8.91], [6.995, 0.563, 9.781], [7.678, 9.544, 13.739], [1.262, 9.009, 9.136], [8.742, 10.037, 14.906], [0.987, 2.714, 5.497], [4.489, 3.478, 10.506], [1.383, 4.032, 7.648], [1.86, 5.415, 5.485], [4.829, 0.07, 7.773], [0.865, 3.023, 10.191], [8.37, 10.627, 10.47], [2.594, 0.757, 6.569], [7.766, 3.491, 6.565], [8.029, 10.149, 16.335], [0.278, 0.039, 5.689], [2.464, 6.873, 5.955], [5.463, 10.761, 15.323], [0.528, 1.597, 7.878], [5.049, 8.598, 10.724], [1.073, 1.298, 6.348], [0.151, 5.746, 17.714], [2.012, 8.052, 16.235], [9.038, 5.561, 18.987], [2.651, 9.168, 22.821], [1.181, 9.172, 21.427], [7.733, 10.766, 18.968], [9.152, 9.18, 21.22], [2.653, 2.167, 22.82], [8.953, 9.15, 19.114], [5.178, 2.191, 17.59], [8.234, 4.861, 17.126], [1.506, 10.92, 23.241], [10.193, 2.272, 17.648], [2.652, 5.665, 22.818], [10.569, 3.918, 21.705], [10.253, 0.46, 19.592], [7.906, 5.67, 22.805], [3.95, 7.417, 23.19], [5.315, 7.419, 21.715], [3.925, 2.304, 19.141], [3.949, 10.918, 23.196], [10.356, 3.956, 19.54], [2.578, 9.648, 13.882], [7.667, 2.222, 17.24], [9.152, 2.169, 21.223], [5.53, 9.086, 17.671], [1.184, 5.667, 21.422], [5.313, 10.919, 21.717], [3.934, 5.715, 19.032], [1.374, 0.533, 15.928], [4.802, 0.449, 19.586], [2.697, 4.094, 19.309], [3.898, 9.173, 21.234], [10.379, 9.151, 17.698], [10.275, 7.428, 19.614], [5.168, 3.954, 19.487], [2.381, 9.767, 18.465], [6.428, 9.17, 21.421], [5.316, 3.918, 21.714], [1.242, 3.932, 17.933], [1.035, 3.53, 15.907], [6.43, 2.167, 21.428], [2.71, 7.359, 19.211], [10.571, 7.419, 21.703], [4.08, 9.078, 19.161], [9.203, 7.422, 23.173], [6.759, 10.917, 23.239], [7.905, 9.17, 22.806], [9.156, 5.671, 21.22], [1.167, 7.514, 17.988], [1.505, 3.919, 23.241], [9.201, 10.922, 23.183], [3.902, 2.166, 21.234], [2.701, 5.604, 17.231], [0.961, 10.988, 17.877], [4.448, 7.713, 14.68], [7.907, 2.168, 22.81], [10.567, 10.922, 21.708], [3.95, 3.914, 23.19], [6.332, 0.454, 17.056], [8.777, 2.082, 19.083], [6.43, 5.67, 21.42], [6.76, 3.922, 23.236], [1.508, 7.416, 23.236], [5.177, 7.361, 19.626], [9.2, 3.92, 23.176], [3.036, 6.41, 15.343], [3.902, 5.665, 21.234], [6.421, 3.881, 17.647], [1.184, 2.17, 21.425], [6.761, 7.421, 23.234], [7.911, 7.413, 18.636], [7.003, 7.281, 15.794], [6.408, 7.413, 17.536], [7.758, 3.874, 19.314], [6.22, 3.708, 15.434], [2.255, 2.02, 18.109], [1.942, 2.145, 15.069], [4.359, 5.063, 14.349], [6.113, 9.648, 9.924], [6.233, 6.609, 14.1], [9.62, 2.4, 12.144], [1.573, 6.463, 14.193], [5.329, 2.849, 12.999], [10.003, 9.032, 14.884], [0.221, 5.74, 13.308], [5.455, 5.77, 17.57], [4.535, 9.822, 13.588], [9.122, 3.415, 15.704], [1.279, 9.334, 15.081], [1.196, 1.718, 13.48], [8.508, 9.025, 11.836], [9.493, 4.816, 14.345], [10.046, 10.277, 12.512]]}, "run_times": ["melt and quench of 2 cells with the learned potential PET-MAD, 64 runs (166 atoms): 2,570 to 5,156 s each on 4 vCPUs (AMD EPYC, Intel Xeon).", "r²SCAN relaxation, 128 runs (166 atoms): 388 to 4,850 s each on 16 vCPUs (AMD EPYC, Intel Xeon).", "HSE06 single point, 4 runs (166 atoms): 879 to 1,239 s each on 16 vCPUs (AMD EPYC, Intel Xeon)."]}